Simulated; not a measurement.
{"formula": "C6H10EuN3O11P2", "space_group": "C2/c", "property": "Bader charges", "method": {"name": "r²SCAN+rVV10, with Bader's analysis of the density", "program": "our DFT code", "known_error": "In our tests on over 100 crystals, our DFT code's and VASP's mean charges of an element differed by 0.01 e in the median, and by about 0.3 e at most, in perchlorates, where our DFT code's match a calculation with all the electrons."}, "notes": ["Sites are numbered by element in the order of the structure's list, and are given only where an element's atoms differ by 0.05 e or more.", "A Bader charge is not an oxidation state: in a salt it's usually smaller, and in an alloy it also counts how the atoms share the space.", "Our own script averages the atoms' charges, and gives any maximum of the density on a bond between two like atoms of a non-metal or metalloid to those atoms.", "The remaining notes are on the crystal's structure and ground state.", "r²SCAN puts Eu's filled 4f levels too high, which narrows the gap of a compound of divalent Eu or closes it, and its volume can be 5% too small. It also binds trivalent Eu too weakly, by about 0.6 eV for each Eu atom beyond its usual error, in our test against measurement.", "Beside the open 4f shell of trivalent Ce, Eu or Yb, the gap in r²SCAN+rVV10 usually opens at the 4f levels, and was 4 to 8 times too narrow in our tests on five oxides.", "r²SCAN+rVV10 can choose the wrong magnetic order, or give one to a crystal that really has none."], "caution": "The crystal's structure or ground state is in some doubt; see the notes after the results.", "values": {"mean_charges_e": {"Eu": 2.28, "C": 0.52, "P": 3.67, "O": -1.21, "N": -0.57, "H": 0.22}, "charges_of_unlike_sites_e": {"C1": 0.33, "C2": -0.3, "C3": 1.54, "O1": -0.54, "O2": -0.59, "O3": -1.53, "O4": -1.28, "O5": -1.53, "O6": -1.43, "N1": 0.89, "N2": -1.29, "H1": 0.11, "H2": 0.13, "H3": 0.09, "H4": 0.64, "H5": 0.12}, "mean_basin_volumes_Å3": {"Eu": 14.5, "C": 7.7, "P": 3.5, "O": 16.4, "N": 9.1, "H": 5.0}}, "structure": {"cell": {"a": 13.621, "b": 10.702, "c": 9.959, "beta": 108.31}, "sites": [["Eu", "4e", 0, 0.1346, 0.25], ["C", "8f", 0.1416, 0.2377, 0.9236], ["C", "8f", 0.1796, 0.2555, 0.697], ["C", "8f", 0.1815, 0.2365, 0.0815], ["P", "8f", 0.1549, 0.0999, 0.6197], ["O", "4e", 0, 0.5371, 0.25], ["O", "8f", 0.0649, 0.3609, 0.3462], ["O", "8f", 0.0772, 0.0354, 0.6741], ["O", "8f", 0.1166, 0.2244, 0.1447], ["O", "8f", 0.1294, 0.1144, 0.4618], ["O", "8f", 0.2386, 0.4723, 0.3188], ["N", "4e", 0, 0.4223, 0.25], ["N", "8f", 0.2182, 0.2507, 0.8511], ["H", "8f", 0.0871, 0.3157, 0.8932], ["H", "8f", 0.0976, 0.1513, 0.89], ["H", "8f", 0.1084, 0.3103, 0.6644], ["H", "8f", 0.1822, 0.4353, 0.3476], ["H", "8f", 0.2364, 0.3027, 0.6583]], "relaxed_in": "r²SCAN+rVV10", "starting_structure": "a measured one from the Crystallography Open Database"}, "ground_state": {"method": "r²SCAN+rVV10", "program": "our DFT code", "energy_above_hull_meV_per_atom": 301, "magnetic_order": "antiferromagnetic"}, "notes_on_the_results": {"notes": ["The basins leave out 5% of the cell, where the density is under 0.001 electrons per bohr³.", "The remaining notes are on the crystal's structure and ground state.", "Its Eu has a moment of about 6 μB, which marks it as trivalent, or nearly so. The real trivalent ion has no moment in its ground state, since its orbital moment, which is left out here, cancels its spin. r²SCAN+rVV10 also puts its one empty majority-spin 4f level at or just above the Fermi level, which closes any real gap or makes it far too narrow.", "In its magnetic order, a distortion strains the crystal by up to 0.6% and shifts atoms by up to 0.05 Å, which is averaged out in the structure that is given."]}, "run_times": {"this_property": ["Our DFT code, r²SCAN+rVV10 single point with Bader charges (132 atoms, 36 k-points, spin-polarised): 13 min on 16 vCPUs (AMD EPYC)."]}}